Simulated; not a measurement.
{"material": "ZrSSe on In₂Se₃-up", "family": "stacked monolayers of unlike semiconductors", "design": {"first": "In2Se3-up", "second": "ZrSSe"}, "what": "The band offsets of one monolayer on another. The barrier for an electron is the second sheet's conduction edge less the first's, and for a hole the first's valence edge less the second's. Where a sheet's two faces are of different elements, the one named last faces the other sheet. A polar sheet's free structure may be given either way up. No sheet's stability was tested. Structures are Cartesian, in Å.", "method": "Each free sheet is relaxed in r²SCAN+rVV10 within its structure type, after a rough relaxation in PBEsol. Its band edges against the vacuum are HSE06's, with r²SCAN's shift by spin–orbit coupling. A slightly strained common cell, relaxed in r²SCAN+rVV10, adds the dipole that joining makes. It stands for a twisted or incommensurate stack, on which the spacing and binding depend. The sheets' mixing of states and screening of each other are left out, as are excitons, and an alloy is one ordered cell. All is in VASP, without spin polarisation.", "check_against_measurements": {"summary": "No barrier for electrons was scored against a measurement in this family. Five between dichalcogenides of Mo, W or Pt were missed by 0.07 eV on average (Baranowski 2017, Li 2021, Catanzaro 2023, Zhao 2024, Zhang 2025). The one that was found for another sheet, from MoS₂ into BN, is converted from two measurements for holes that disagree (Xing 2020, Huberich 2026), and the calculation is 1.3 eV under their mean. The barrier for holes failed its check, mostly through doubtful measurements that it missed by up to 2.8 eV, as from WSe₂ into SnS₂ (Zribi 2019). It was 0.4 to 0.5 eV too small into BN from three dichalcogenides (Ulstrup 2019, Sushko 2020, Magorrian 2022), and 0.4 too large from MoSe₂ into PbI₂ (Xiao 2020). From WS₂ into GaS it is 0.97 eV, against 0.58 for stoichiometric GaS and 0.92 for a sulphur-poor film (Lu 2021). The least change below is a guess from those misses. No binding energy was checked.", "properties": {"barrier for electrons": {"bar": "unchecked", "least_change_taken_as_resolved": "0.6 eV"}}, "failed": {"barrier for holes": "an error in a change of 1.12 eV, against a bar of 0.35 and 1.07 for predicting no change, mostly through three doubtful measurements among nine"}}, "caution": "Some of these results are doubtful; see the notes after them.", "first": {"name": "In2Se3-up", "formula": "In2Se3", "structure_type": "the polar α form, whose octahedral In is nearer the other sheet for up, and whose tetrahedral In for down", "edges_against_the_facing_vacuum_eV": {"r2SCAN": {"valence": -6.705, "conduction": -5.499}, "HSE06": {"valence": -6.989, "conduction": -5.432}, "HSE06_with_spin_orbit_shift": {"valence": -6.934, "conduction": -5.43}}, "edges_in_this_cell's_zone": ["Γ", "Γ"], "gap_eV": 1.504, "least_direct_gap_eV": 1.504, "vacuum_rise_from_far_to_facing_side_eV": 1.433, "before_relaxing": {"symbols": ["Se", "In", "Se", "In", "Se"], "cell": [[4.0348, 0.0, 0.0], [-2.0174, 3.494239, 0.0], [0.0, 0.0, 20.217328]], "positions": [[0.0, 0.0, 7.0], [0.0, 2.329493, 8.199109], [0.0, 2.329493, 10.819109], [2.0174, 1.164746, 12.018218], [0.0, 0.0, 13.217328]]}, "relaxed": {"symbols": ["Se", "In", "Se", "In", "Se"], "cell": [[4.032916, 0.0, 0.0], [-2.016458, 3.492607, 0.0], [0.0, 0.0, 20.744168]], "positions": [[0.0, 0.0, 7.0], [-0.0, 2.328405, 8.237844], [-0.0, 2.328405, 10.748834], [2.016458, 1.164202, 12.42927], [0.0, 0.0, 13.744168]]}}, "second": {"name": "ZrSSe", "formula": "ZrSeS", "structure_type": "octahedra, like CdI₂", "edges_against_the_facing_vacuum_eV": {"r2SCAN": {"valence": -6.253, "conduction": -5.174}, "HSE06": {"valence": -6.505, "conduction": -5.016}, "HSE06_with_spin_orbit_shift": {"valence": -6.389, "conduction": -5.012}}, "edges_in_this_cell's_zone": ["Γ", "M"], "gap_eV": 1.376, "least_direct_gap_eV": 1.981, "vacuum_rise_from_far_to_facing_side_eV": 0.084, "before_relaxing": {"symbols": ["S", "Zr", "Se"], "cell": [[3.6751, 0.0, 0.0], [-1.83755, 3.18273, 0.0], [0.0, 0.0, 17.151943]], "positions": [[-0.0, 2.12182, 7.0], [0.0, 0.0, 8.450097], [1.83755, 1.06091, 10.151943]]}, "relaxed": {"symbols": ["S", "Zr", "Se"], "cell": [[3.73564, 0.0, 0.0], [-1.86782, 3.235159, 0.0], [0.0, 0.0, 17.006284]], "positions": [[-0.0, 2.156773, 7.0], [-0.0, 0.0, 8.38677], [1.86782, 1.078386, 10.006284]]}}, "alignment": "type II, with electrons in In₂Se₃-up and holes in ZrSSe, 0.94 eV apart", "barriers_from_first_into_second_eV": {"electron": 0.435, "hole": -0.563}, "stack": {"principal_strains": [[0.0255, 0.0255], [-0.0237, -0.0237]], "spacing_A": 3.393, "rigid_binding_meV_per_A2": 13.74, "rise_of_second_sheet_by_the_dipole_eV": 0.018, "before_relaxing": {"symbols": ["Se", "In", "Se", "In", "Se", "Se", "In", "Se", "In", "Se", "Se", "In", "Se", "In", "Se", "Se", "In", "Se", "In", "Se", "Se", "In", "Se", "In", "Se", "Se", "In", "Se", "In", "Se", "Se", "In", "Se", "In", "Se", "S", "Zr", "Se", "S", "Zr", "Se", "S", "Zr", "Se", "S", "Zr", "Se", "S", "Zr", "Se", "S", "Zr", "Se", "S", "Zr", "Se", "S", "Zr", "Se", "S", "Zr", "Se"], "cell": [[10.941798, 0.0, 0.0], [-5.470899, 9.475876, 0.0], [0.0, 0.0, 27.026452]], "positions": [[7.034013, 1.353697, 7.0], [4.689342, 0.902464, 8.237844], [4.689342, 0.902464, 10.748834], [5.470899, 3.158625, 12.42927], [7.034013, 1.353697, 13.744168], [6.252456, 5.414786, 7.0], [3.907785, 4.963554, 8.237844], [3.907785, 4.963554, 10.748834], [4.689342, 7.219715, 12.42927], [6.252456, 5.414786, 13.744168], [3.126228, 2.707393, 7.0], [0.781557, 2.256161, 8.237844], [0.781557, 2.256161, 10.748834], [1.563114, 4.512322, 12.42927], [3.126228, 2.707393, 13.744168], [0.0, 0.0, 7.0], [3.126227, 9.024644, 8.237844], [3.126227, 9.024644, 10.748834], [9.378684, 1.804929, 12.42927], [0.0, 0.0, 13.744168], [2.344671, 6.768483, 7.0], [-0.0, 6.317251, 8.237844], [-0.0, 6.317251, 10.748834], [0.781557, 8.573412, 12.42927], [2.344671, 6.768483, 13.744168], [-0.781557, 4.06109, 7.0], [7.81557, 3.609857, 8.237844], [7.81557, 3.609857, 10.748834], [-2.344671, 5.866018, 12.42927], [-0.781557, 4.06109, 13.744168], [-1.563114, 8.122179, 7.0], [-3.907785, 7.670947, 8.237844], [-3.907785, 7.670947, 10.748834], [2.344671, 0.451232, 12.42927], [-1.563114, 8.122179, 13.744168], [-1.513633, 5.434375, 20.026452], [-3.337266, 6.487251, 18.639682], [7.604532, 4.381501, 17.020168], [2.133633, 5.434375, 20.026452], [0.31, 6.487251, 18.639682], [0.31, 4.381501, 17.020168], [5.780899, 5.434375, 20.026452], [3.957266, 6.487251, 18.639682], [3.957266, 4.381501, 17.020168], [0.31, 2.27575, 20.026452], [-1.513633, 3.328625, 18.639682], [9.428165, 1.222875, 17.020168], [3.957266, 2.27575, 20.026452], [2.133633, 3.328625, 18.639682], [2.133633, 1.222875, 17.020168], [7.604532, 2.27575, 20.026452], [5.780899, 3.328625, 18.639682], [5.780899, 1.222875, 17.020168], [-3.337266, 8.593001, 20.026452], [0.31, 0.17, 18.639682], [5.780899, 7.540126, 17.020168], [0.31, 8.593001, 20.026452], [3.957266, 0.17, 18.639682], [-1.513633, 7.540126, 17.020168], [3.957266, 8.593001, 20.026452], [7.604532, 0.17, 18.639682], [2.133633, 7.540126, 17.020168]]}, "relaxed": {"symbols": ["Se", "In", "Se", "In", "Se", "Se", "In", "Se", "In", "Se", "Se", "In", "Se", "In", "Se", "Se", "In", "Se", "In", "Se", "Se", "In", "Se", "In", "Se", "Se", "In", "Se", "In", "Se", "Se", "In", "Se", "In", "Se", "S", "Zr", "Se", "S", "Zr", "Se", "S", "Zr", "Se", "S", "Zr", "Se", "S", "Zr", "Se", "S", "Zr", "Se", "S", "Zr", "Se", "S", "Zr", "Se", "S", "Zr", "Se"], "cell": [[10.941798, 0.0, 0.0], [-5.470899, 9.475876, 0.0], [0.0, 0.0, 27.119991]], "positions": [[7.035873, 1.353711, 7.004426], [4.692002, 0.905742, 8.188827], [4.689778, 0.90544, 10.706974], [5.469452, 3.165009, 12.368902], [7.04759, 1.355625, 13.63809], [6.252536, 5.416812, 7.00276], [3.909554, 4.961603, 8.188275], [3.908815, 4.963862, 10.706686], [4.695619, 7.222415, 12.365372], [6.246589, 5.421677, 13.650386], [3.12514, 2.707782, 7.004409], [0.78068, 2.255958, 8.187381], [0.781689, 2.25674, 10.709636], [1.560607, 4.505249, 12.359309], [3.127498, 2.705473, 13.647658], [0.00025, 0.001419, 7.0], [3.128058, 9.02372, 8.187849], [3.127982, 9.024743, 10.707996], [9.382878, 1.801771, 12.36493], [0.001008, 0.001326, 13.651837], [2.345274, 6.767923, 7.004887], [-0.000171, 6.317934, 8.187002], [-0.000463, 6.317364, 10.704835], [0.78783, 8.576167, 12.354642], [2.344825, 6.754393, 13.623866], [-0.78265, 4.061145, 7.005746], [7.812064, 3.612061, 8.188403], [7.81423, 3.610085, 10.707217], [-2.350767, 5.865384, 12.35919], [-0.793285, 4.06184, 13.633419], [-1.562659, 8.124445, 7.005481], [-3.908081, 7.672784, 8.187768], [-3.908513, 7.671807, 10.707814], [2.338289, 0.459813, 12.363363], [-1.561748, 8.133888, 13.616496], [-1.516748, 5.428003, 20.117771], [-3.339048, 6.481029, 18.683337], [7.608508, 4.377971, 17.021397], [2.141254, 5.429862, 20.117912], [0.312855, 6.483705, 18.696449], [0.318803, 4.385138, 17.037641], [5.778669, 5.430959, 20.114898], [3.957458, 6.484974, 18.680331], [3.958466, 4.385841, 17.017914], [0.311096, 2.273042, 20.110955], [-1.510546, 3.325437, 18.681041], [9.42558, 1.225436, 17.021478], [3.957486, 2.279299, 20.115369], [2.13704, 3.322978, 18.681116], [2.132225, 1.218444, 17.023085], [7.602619, 2.281856, 20.114063], [5.780827, 3.326776, 18.673972], [5.770239, 1.221444, 17.032635], [-3.344764, 8.591674, 20.114384], [0.309064, 0.166079, 18.67892], [5.781277, 7.537888, 17.021114], [0.309012, 8.597838, 20.119991], [3.956081, 0.165182, 18.687817], [-1.513354, 7.531039, 17.053413], [3.959144, 8.594798, 20.113218], [7.60424, 0.173029, 18.686804], [2.129914, 7.548948, 17.046466]]}}, "notes_on_the_results": {"known_limit": "In In₂Se₃'s name, up and down say only which of its faces meets the other sheet: the one nearer its octahedral In for up, and the one nearer its tetrahedral In for down. So one word means opposite directions of polarisation in the first sheet and in the second, and a stack of one of each has both sheets polarised the same way.", "warnings": ["One barrier is too near zero for this method to settle the type of alignment."]}, "run_times": ["r²SCAN+rVV10 relaxation of a free sheet in VASP, on 8×8 k-points (5 atoms): 721 s on 16 vCPUs (AMD EPYC).", "r²SCAN and HSE06 bands of a free sheet in VASP, on 12×12 k-points, 2 runs (3 to 5 atoms): 125 to 525 s each on 16 vCPUs (Intel Xeon).", "r²SCAN bands of a free sheet with spin–orbit coupling in VASP, on 24×24 k-points, 2 runs (3 to 5 atoms): 272 to 746 s each on 16 vCPUs (AMD EPYC).", "r²SCAN+rVV10 relaxation of a free sheet in VASP, on 9×9 k-points (3 atoms): 398 s on 16 vCPUs (AMD EPYC).", "r²SCAN+rVV10 search for the stack's spacing in VASP, on 2×2 k-points (62 atoms): 489 s on 60 vCPUs (AMD EPYC).", "r²SCAN+rVV10 relaxation of the stack in VASP, on 2×2 k-points (62 atoms): 3,807 s on 60 vCPUs (Intel Xeon).", "r²SCAN+rVV10 energy and dipole of the stack in VASP, on 2×2 k-points (62 atoms): 367 s on 60 vCPUs (AMD EPYC).", "r²SCAN+rVV10 energy and dipole of the stack's lower sheet in VASP, on 2×2 k-points (35 atoms): 428 s on 60 vCPUs (AMD EPYC).", "r²SCAN+rVV10 energy and dipole of the stack's upper sheet in VASP, on 2×2 k-points (27 atoms): 558 s on 60 vCPUs (Intel Xeon)."]}